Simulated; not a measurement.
{"formula": "As2Te3O11", "space_group": "P-1", "property": "phonon spectrum", "method": {"name": "harmonic phonons by finite displacements in r²SCAN+rVV10", "program": "The DFT code for the forces and phonopy 4.13 for the interpolation, with our own scripts for the force constants and sums", "known_error": "In our tests of r²SCAN on insulators without moments, the highest optical frequency at Γ, without any longitudinal shift, was typically 1.3% from the measured one (91 crystals) and the entropy at 298 K 1.2% (62), with nine in ten within about 6 and 4%, but one soft polar mode was 30% too low."}, "notes": ["The force constants are from frozen waves at 8 distinct wavevectors, on a superlattice that is at least 13 Å across.", "The LO–TO splitting is from Born charges and ε∞ found by perturbation theory with r²SCAN.", "The optical frequencies at Γ are without the shift of the longitudinal modes.", "The sums over the modes are given whether or not the crystal survives to each temperature, and leave out anharmonicity and thermal expansion.", "An instability between the calculated wavevectors could be missed, as could a weak one to a uniform strain.", "The Debye temperature is that of a Debye spectrum with the same mean frequency, and can lie far from the usual one, which rests on the sound waves.", "Wavevectors q are in the reciprocal axes of the conventional cell.", "The values leave out spin–orbit coupling.", "The remaining notes are on the crystal's structure and ground state.", "The gap in r²SCAN+rVV10 is typically 20 to 30% too narrow, by our tests."], "caution": "Some of these results are doubtful; see the notes after them.", "values": {"has_imaginary_modes": false, "highest_frequency_cm-1": 893, "optical_frequencies_at_gamma_cm-1": [55, 60, 63, 68, 73, 78, 84, 95, 98, 111, 123, 128, 132, 136, 138, 149, 153, 154, 156, 162, 164, 173, 174, 174, 178, 191, 193, 200, 205, 208, 209, 212, 222, 242, 247, 252, 253, 253, 263, 268, 281, 292, 294, 295, 301, 327, 341, 345, 347, 355, 370, 375, 377, 389, 400, 403, 409, 413, 427, 437, 442, 443, 452, 463, 486, 489, 489, 496, 499, 525, 528, 616, 618, 645, 652, 675, 679, 730, 731, 744, 744, 748, 758, 772, 788, 812, 832, 835, 843, 848, 852, 863, 864], "highest_longitudinal_frequency_at_gamma_cm-1": 893, "frequencies_at_zone_boundary_cm-1": {"q = (0, 1/2, 1/2)": [29, 34, 40, 42, 55, 59, 64, 75, 83, 87, 96, 101, 107, 124, 130, 133, 136, 140, 154, 155, 160, 160, 165, 165, 170, 171, 179, 179, 186, 196, 199, 204, 206, 212, 220, 222, 240, 245, 251, 254, 260, 264, 273, 284, 289, 295, 299, 300, 327, 346, 350, 357, 366, 368, 377, 385, 394, 394, 404, 408, 414, 436, 436, 444, 447, 466, 472, 485, 487, 491, 498, 508, 526, 528, 614, 620, 640, 651, 679, 685, 730, 730, 745, 745, 750, 762, 778, 802, 819, 833, 842, 850, 850, 852, 867, 891], "q = (0, 0, 1/2)": [32, 32, 37, 41, 52, 57, 69, 73, 74, 79, 102, 105, 116, 121, 131, 132, 137, 141, 148, 150, 158, 158, 163, 169, 171, 177, 180, 180, 191, 196, 197, 202, 208, 212, 217, 219, 240, 247, 251, 252, 258, 266, 285, 287, 288, 292, 298, 302, 336, 341, 345, 355, 371, 375, 376, 386, 390, 394, 410, 412, 423, 427, 440, 442, 446, 448, 471, 476, 490, 491, 501, 507, 525, 533, 616, 618, 652, 656, 677, 682, 730, 732, 744, 745, 759, 768, 778, 785, 813, 833, 844, 845, 852, 855, 864, 885], "q = (0, 1/2, 0)": [32, 36, 47, 52, 54, 55, 68, 72, 75, 81, 99, 107, 115, 115, 132, 135, 135, 139, 152, 156, 158, 160, 165, 165, 173, 175, 176, 181, 190, 193, 200, 202, 206, 213, 217, 219, 243, 245, 254, 255, 258, 261, 285, 287, 288, 291, 300, 302, 331, 339, 345, 348, 368, 371, 385, 386, 389, 393, 408, 412, 419, 427, 436, 439, 447, 454, 478, 483, 487, 490, 503, 505, 527, 528, 616, 618, 644, 648, 680, 685, 730, 730, 744, 745, 758, 760, 777, 780, 829, 830, 845, 846, 850, 852, 872, 884], "q = (1/2, 0, 1/2)": [36, 52, 53, 64, 68, 70, 83, 86, 87, 95, 103, 103, 112, 115, 133, 137, 143, 144, 145, 148, 153, 162, 162, 166, 166, 172, 176, 178, 203, 206, 213, 216, 221, 230, 234, 240, 241, 244, 248, 249, 267, 274, 276, 280, 294, 303, 308, 316, 323, 327, 334, 355, 369, 373, 382, 389, 399, 399, 402, 414, 416, 432, 437, 450, 452, 470, 472, 485, 487, 492, 493, 508, 521, 528, 615, 619, 646, 647, 676, 681, 746, 750, 757, 758, 765, 768, 811, 820, 828, 835, 839, 839, 849, 861, 867, 881], "q = (1/2, 1/2, 0)": [48, 53, 60, 69, 71, 77, 80, 84, 89, 91, 106, 106, 112, 114, 129, 138, 144, 145, 146, 150, 152, 152, 158, 167, 172, 175, 179, 183, 205, 206, 211, 216, 220, 231, 236, 239, 240, 245, 249, 251, 264, 276, 280, 281, 295, 303, 308, 320, 325, 329, 330, 353, 363, 372, 385, 391, 400, 404, 404, 413, 422, 423, 440, 444, 450, 469, 471, 488, 490, 496, 499, 505, 522, 528, 615, 619, 642, 642, 680, 682, 748, 748, 758, 761, 767, 771, 814, 814, 833, 833, 838, 842, 848, 859, 865, 873], "q = (1/2, 0, 0)": [48, 51, 57, 58, 71, 72, 75, 86, 88, 88, 101, 103, 121, 122, 126, 133, 137, 144, 146, 148, 158, 159, 165, 167, 170, 174, 174, 178, 200, 205, 213, 217, 222, 227, 236, 239, 244, 246, 247, 250, 268, 269, 279, 280, 303, 304, 304, 309, 318, 326, 345, 355, 370, 372, 384, 386, 398, 401, 407, 412, 421, 422, 437, 446, 466, 469, 474, 484, 485, 485, 499, 501, 523, 527, 616, 618, 646, 646, 676, 679, 747, 750, 757, 761, 765, 766, 814, 816, 828, 834, 839, 841, 847, 856, 878, 879], "q = (1/2, 1/2, 1/2)": [56, 60, 61, 68, 69, 72, 76, 79, 84, 86, 105, 106, 119, 122, 130, 130, 139, 142, 148, 150, 157, 160, 166, 167, 171, 175, 175, 178, 205, 206, 213, 218, 224, 229, 235, 236, 244, 244, 247, 250, 268, 269, 279, 280, 304, 308, 312, 315, 322, 324, 342, 344, 368, 371, 388, 392, 397, 401, 407, 408, 422, 423, 437, 450, 453, 458, 482, 483, 491, 491, 504, 505, 523, 528, 616, 619, 642, 643, 681, 682, 747, 747, 757, 761, 766, 772, 810, 824, 829, 831, 837, 839, 849, 860, 865, 876]}, "dispersion_cm-1": {"(ζ, 0, 0)": {"ζ = 0": [0, 0, 0, 55, 60, 63, 68, 73, 78, 84, 95, 99, 111, 123, 128, 135, 137, "…", 848, 852, 863, 864, 886], "ζ = 1/4*": [20, 33, 60, 62, 65, 67, 68, 80, 84, 98, 98, 106, 113, 118, 120, "…", 847, 852, 859, 866, 888], "ζ = 1/2": [48, 51, 57, 58, 71, 72, 75, 86, 88, 88, 101, 103, 121, 122, 126, "…", 841, 847, 856, 878, 879]}, "(0, ζ, 0)": {"ζ = 0": [0, 0, 0, 56, 60, 63, 68, 73, 78, 84, 95, 103, 111, 123, 128, 133, 136, "…", 846, 852, 862, 864, 882], "ζ = 1/4*": [20, 24, 27, 49, 59, 65, 70, 71, 76, 82, 98, 103, 112, 121, 131, "…", 846, 851, 857, 869, 883], "ζ = 1/2": [32, 37, 47, 52, 54, 55, 68, 72, 75, 81, 99, 107, 115, 115, 132, "…", 846, 850, 852, 872, 884]}, "(0, 0, ζ)": {"ζ = 0": [0, 0, 0, 55, 60, 63, 68, 73, 78, 84, 95, 104, 111, 123, 128, 134, 137, "…", 844, 852, 856, 864, 885], "ζ = 1/4*": [16, 20, 30, 47, 55, 65, 68, 73, 75, 82, 99, 104, 113, 123, 129, "…", 844, 852, 855, 864, 885], "ζ = 1/2": [32, 32, 37, 41, 52, 57, 69, 73, 74, 79, 102, 105, 116, 121, 131, "…", 845, 852, 855, 864, 885]}}, "density_of_states": {"bin_width_cm-1": 50, "percent_of_modes": [2, 9, 9, 10, 10, 8, 5, 7, 7, 6, 3, 0, 4, 2, 3, 4, 6, 4]}, "mean_frequency_cm-1": 377, "mean_frequency_by_element_cm-1": {"As": 325, "Te": 177, "O": 441}, "debye_temperature_of_the_mean_frequency_K": 723, "widest_gap_cm-1": 81, "branch_groups": [{"branches": 72, "range_cm-1": [0, 514], "kinetic_energy_percent": {"O": 62, "Te": 24, "As": 14}}, {"branches": 2, "range_cm-1": [521, 533], "kinetic_energy_percent": {"O": 95}}, {"branches": 2, "range_cm-1": [614, 620], "kinetic_energy_percent": {"O": 95}}, {"branches": 2, "range_cm-1": [640, 663], "kinetic_energy_percent": {"O": 93}}, {"branches": 2, "range_cm-1": [675, 686], "kinetic_energy_percent": {"O": 92}}, {"branches": 16, "range_cm-1": [730, 893], "kinetic_energy_percent": {"O": 86, "As": 13}}], "zero_point_energy_meV_per_atom": 70.1, "vibrational_free_energy_meV_per_atom": {"50 K": 70, "100 K": 68, "200 K": 57, "298 K": 39, "600 K": -50, "1000 K": -223}, "vibrational_entropy_J_per_K_mol_atoms": {"50 K": 2.0, "100 K": 6.0, "200 K": 14.0, "298 K": 20.7, "600 K": 35.3, "1000 K": 47.3}, "isochoric_heat_capacity_J_per_K_mol_atoms": {"50 K": 3.6, "100 K": 8.3, "200 K": 14.8, "298 K": 18.5, "600 K": 22.8, "1000 K": 24.1}, "isochoric_specific_heat_at_298_K_J_per_g_K": 0.418, "mean_on_site_force_constant_N_per_m": {"As": 741, "Te": 369, "O": 238}, "rms_displacement_along_one_axis_at_298_K_Å": null, "rms_displacement_along_one_axis_at_0_K_Å": null, "rms_displacement_by_axis_at_298_K_Å": null}, "structure": {"cell": {"a": 6.539, "b": 7.63, "c": 10.301, "alpha": 68.09, "beta": 82.15, "gamma": 77}, "sites": [["As", "2i", 0.1869, 0.096, 0.1122], ["As", "2i", 0.3082, 0.3871, 0.3912], ["Te", "2i", 0.1843, 0.7559, 0.5182], ["Te", "2i", 0.2721, 0.6022, 0.8474], ["Te", "2i", 0.2888, 0.0445, 0.7941], ["O", "2i", 0.0308, 0.9323, 0.1516], ["O", "2i", 0.0543, 0.3113, 0.1167], ["O", "2i", 0.153, 0.2222, 0.4419], ["O", "2i", 0.1684, 0.5978, 0.4031], ["O", "2i", 0.2059, 0.5322, 0.6834], ["O", "2i", 0.2416, 0.8473, 0.6893], ["O", "2i", 0.2996, 0.1491, 0.9454], ["O", "2i", 0.3298, 0.7923, 0.9303], ["O", "2i", 0.3756, 0.9963, 0.2284], ["O", "2i", 0.4086, 0.4332, 0.2249], ["O", "2i", 0.4952, 0.2972, 0.5115]], "relaxed_in": "r²SCAN+rVV10", "starting_structure": "a calculated one from the Materials Project"}, "ground_state": {"method": "r²SCAN+rVV10", "program": "dft", "energy_above_hull_meV_per_atom": 0, "magnetic_order": "none"}, "notes_on_the_results": {"notes": ["No mode is imaginary at the wavevectors that were calculated. Between them the interpolation dips to 9i cm⁻¹ in a few modes, which is probably its own error.", "The zone's boundary is listed only where a wave doubles the cell. The softest mode there has 48% of its kinetic energy on Te, 27% on O and 25% on As. O moves furthest.", "The displacements are unsettled and may be far off, and the sums at 50 to 200 K are less sure than the rest, since they rest on the longest waves, which the interpolation makes too soft.", "The dispersion's lines are in the reciprocal axes of the conventional cell, and run from Γ up to the wave that doubles the primitive cell. A point with * is interpolated, which is least sure for the lowest branches, and can make a real mode imaginary. At ζ = 0 the longitudinal modes have their shift for that direction. Here the interpolation may well make the lowest modes too soft. Only the lowest and the highest modes are listed, and … stands for the rest."]}, "run_times": {"this_property": ["r²SCAN+rVV10 single point, 433 runs: from 9 s (32 atoms, 32 k-points) to 35 s (64 atoms, 16 k-points) on 16 vCPUs (AMD EPYC), summing to 2.7 h.", "r²SCAN DFPT permittivity and Born charges with their ground state (32 atoms, 24 k-points, further k-points of its own for the field's response): 39 s on 16 vCPUs (AMD EPYC).", "phonopy, phonon spectrum and thermal properties from given force constants (32 atoms): 16 s on 4 vCPUs (AMD EPYC).", "phonopy, phonon density of states from given force constants (32 atoms): 6 s on 4 vCPUs (AMD EPYC).", "phonopy, phonon dispersion from given force constants (32 atoms): 2 s on 4 vCPUs (AMD EPYC).", "Together these used 44 vCPU-hours."]}}